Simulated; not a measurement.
{"formula": "IrSe2", "space_group": "Pnma", "property": "Mössbauer parameters", "of": {"nucleus": "193Ir"}, "method": {"name": "r²SCAN", "program": "our DFT code", "known_error": "These runs use's own PAW data, which differ from the ground state's."}, "notes": ["Spin–orbit coupling is left out, which can move the gradients at and beside Ir. In our tests it moved some heavy elements' by next to nothing, and Bi's in Bi₂Se₃ by over half."], "caution": "The crystal's structure or ground state is in some doubt; see the notes after the results.", "structure": {"cell": {"a": 21.147, "b": 3.762, "c": 5.98}, "sites": [["Ir", "4c", 0.0764, 0.25, 0.0692], ["Ir", "4c", 0.3048, 0.25, 0.057], ["Se", "4c", 0.1223, 0.25, 0.4501], ["Se", "4c", 0.2617, 0.25, 0.6814], ["Se", "4c", 0.3614, 0.25, 0.4264], ["Se", "4c", 0.491, 0.25, 0.7236]], "relaxed_in": "r²SCAN", "starting_structure": "a measured one from the Crystallography Open Database"}, "values": {"sites": {"Ir1": {"isomer_shift_mm_per_s": -0.54, "quadrupole_splitting_mm_per_s": 0.5, "Vzz_1e21_V_per_m2": 3.03, "asymmetry": 0.7, "Vzz_axis": "at 50° to its shortest bond (to Se)"}, "Ir2": {"isomer_shift_mm_per_s": -0.71, "quadrupole_splitting_mm_per_s": -1.85, "Vzz_1e21_V_per_m2": -11.5, "asymmetry": 0.54, "Vzz_axis": "along b"}}, "mean_isomer_shift_mm_per_s": -0.62}, "ground_state": {"method": "r²SCAN", "program": "our DFT code", "energy_above_hull_meV_per_atom": 0, "magnetic_order": "none"}, "notes_on_the_results": {"notes": ["The parameters are for atoms at rest. Velocities are for the γ ray of 73 keV. The splitting has the sign of eQVzz, for the ground level's tabulated quadrupole moment Q of +751 mb (Stone, IAEA, INDC(NDS)-0833, 2021). A site's number counts its element's sites in the structure's order.", "By Löwdin's projections in our DFT code, Ir1's d orbitals hold 7.90 electrons, and dxy + dx²−y² − (dxz + dyz)/2 − dz² is −0.06, with z along the axis of Vzz; Ir2's d orbitals hold 7.94 electrons, and dxy + dx²−y² − (dxz + dyz)/2 − dz² is −0.02, with z along the axis of Vzz. These counts move charge from anions to cations, so they compare only between sites with like neighbours, and to about 0.03 electron. A positive imbalance makes Vzz more positive, but uneven p orbitals, which aren't counted, often outweigh it.", "The isomer shift is against Ir metal, from the density at the nucleus by a straight line that is fitted to the measured shifts of 7 sites. So few sites make the known error itself unsure, and five of them are complex ions, which we calculated in salts of our own choice.", "The remaining notes are on the crystal's structure and ground state.", "Only estimates put some other structures of this formula higher, so one may still be lower. They rest partly on a stored DFT result in VASP's r²SCAN, shifted by a fit to the scale of our DFT code's r²SCAN, and partly on a structure that a learned potential relaxed, and DFT didn't.", "In r²SCAN, a gap as narrow as this crystal's is often half the real one, or less."]}, "run_times": {"this_property": ["Our DFT code, r²SCAN single point with electric field gradients (24 atoms, 80 k-points): 94 s on 4 vCPUs (Intel Xeon).", "Our DFT code, r²SCAN single point (24 atoms, 80 k-points): 33 s on 16 vCPUs (AMD EPYC).", "Together these used 15 vCPU-minutes."]}}